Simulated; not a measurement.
{"conductor": "Cu (fcc)", "grain_boundary": "asymmetric 38.2° tilt boundary about [111], (0 1 -1)/(-5 8 -3)", "series": ["Asymmetric tilt boundaries about [111] in Cu (fcc)", "The asymmetric 38.2° tilt boundary about [111], (0 1 -1)/(-5 8 -3) in cubic conductors"], "method_of_the_energies": "Plane-wave PAW DFT in our DFT code, at 0 K, without vibrations or spin–orbit coupling. The periodic cell has 165 atoms, and two boundaries about 15 Å apart, which an inversion makes alike. r²SCAN relaxed its atoms (to 0.015 eV/Å, on a coarser mesh, and without the program's test for saddles) and its third vector. The energies are single points on a mesh of 148 k-points in the whole zone, in 2 layers along the normal, with a Gaussian smearing of 0.15 eV extrapolated to none, and with the search for lower electronic states on. Those in PBEsol and RPBE are on r²SCAN's structures, scaled evenly to each method's own bulk volume. The plane waves fade out smoothly around 450 eV in r²SCAN, 450 eV in PBEsol and 450 eV in RPBE. The boundary's energy is the excess over the perfect crystal, on the same k-points in the plane, so that much of their error cancels.", "method_of_the_resistance": "Landauer transmission at zero bias between two semi-infinite perfect crystals, from plane-wave PAW DFT in our DFT code, in r²SCAN, PBEsol and LAK (the meta-GGA of Lebeda, Aschebrock and Kümmel), all on one structure. The junction's potential comes from a slab of 253 atoms, with about 15 Å or more of each crystal, k-points that span 38 Å or more, a Gaussian smearing of 0.1 eV and no search for lower electronic states. Each crystal's potential comes from a bulk run of its own. The plane waves fade out smoothly around 450 eV in r²SCAN, 360 eV in PBEsol and 570 eV in LAK. The conductance per area, G, is averaged over the electrons' energies at 300 K, with the atoms at rest, and is summed over 82 inequivalent k-points in r²SCAN, on a fixed mesh of 16×10. With G₁ and G₂ the perfect crystals' ballistic conductances, the specific resistance is 1/G − (1/G₁ + 1/G₂)/2, a formula that takes the arriving electrons' directions to be randomised. 1 fΩ m² is 10⁻¹⁵ Ω m². The junction is one boundary of the periodic cell, cut midway to the next on each side, and not relaxed again. The program's second, refined self-consistent run was left out.", "structure_found_by": "Learned potentials only proposed the structures. 2 independent searches, and one more from their best, made 2,272 trials on the learned NEP89 and PET-MAD-XS, many with annealing, that varied the grains' slide and the boundary's number of atoms. The learned PET-MAD ranked the best. r²SCAN relaxed 5 candidates, and this is the lowest that ended soundly, as the relaxation's mesh ranked them. No larger repeat was tried, and the search kept the boundary to a layer about 10 Å thick.", "tests": "These tests began from our usual meshes, which have a single layer of k-points along the normal. We tested one randomly drawn high-angle boundary in each of nine conductors, in r²SCAN. Grains about 1.7 times as thick changed the energy by at most 3%. Outside MoSi2, they changed the resistance by 4% in Cu and by under 2% in the rest. In six, 18 Å of each crystal in place of 11, and a finer sum over k-points, each changed the resistance by under 1%. MoSi2's changed by 7% with a longer slab and by 2% with a finer sum. Searches twice as long, from other seeds, changed the energy by at most 1.9% for eight boundaries in elemental metals and eight in compounds, but two of their resistances by 5 and 9%. For one boundary each in CoAl, RhAl, IrAl, NiSi and NiSi2, 22 Å of each crystal in place of 15 changed the resistance by at most 0.4%, though a crystal's potential had strayed by up to 0.5 eV. On 15 ordered grain boundaries in 11 conductors, 25 Å of each crystal in the slab changed the resistance by at most 0.5%. As a second code, SIESTA with TBtrans repeated 21 of our smaller general boundaries and faults in PBEsol, on the same structures and by the same formula. Of those, 9 had guests, and all were drawn at random. Our DFT code's whole resistance differed from SIESTA's by a median 0.9%, and by at most 19%.", "lab_check": "This method missed its lab check. As a share of what measured polycrystals show for each boundary crossed, which is itself uncertain by up to twofold, the median resistance of three to five clean general boundaries was about 110% in Al, 30% in Cu and 30% in Ni. Against less certain measurements it was about 110% in Ag, 50% in Au and 90% in Mo. In Zn the search gave too few boundaries to compare. Earlier studies by this method missed too, as real boundaries in bulk metals resisted more than the calculated ones. These energies haven't been compared with measurements.", "geometry": {"chosen": "As one of a series of tilts about [111], with unlike planes on the two sides.", "lower grain": {"plane": "(0 1 -1)", "along_x": "[-1 -1 -1]"}, "upper grain": {"plane": "(-5 8 -3)", "along_x": "[-1 -1 -1]"}, "disorientation_deg": 38.2, "that_smallest_equivalent_rotation's_axis_from_the_boundary's_normal_deg": 90, "sigma": 7, "largest_strain_of_either_grain_in_the_plane_percent": 0.0, "r²SCAN_lattice_constants_A": [3.576, 3.576, 3.576]}, "energy_J_m2": {"r²SCAN": 0.97, "PBEsol": 1.01, "RPBE": 0.79}, "resistance": {"r²SCAN": {"specific_resistance_fOhm_m2": 0.186, "conductance_per_fOhm_m2": 0.9502, "perfect_crystal's_ballistic_conductance_per_fOhm_m2": {"lower grain": 1.17, "upper grain": 1.14}, "percent_of_channels_reflected": {"lower grain": 19.0, "upper grain": 16.4}, "percent_that_must_reflect_for_want_of_a_channel_at_the_same_wavevector_of_this_cell": {"lower grain": 6.0, "upper grain": 3.0}, "change_in_the_resistance_on_every_other_k_point_percent": 3.3}, "PBEsol": {"specific_resistance_fOhm_m2": 0.186, "conductance_per_fOhm_m2": 0.9517, "perfect_crystal's_ballistic_conductance_per_fOhm_m2": {"lower grain": 1.17, "upper grain": 1.14}, "percent_of_channels_reflected": {"lower grain": 19.0, "upper grain": 16.4}, "percent_that_must_reflect_for_want_of_a_channel_at_the_same_wavevector_of_this_cell": {"lower grain": 6.0, "upper grain": 3.0}, "change_in_the_resistance_on_every_other_k_point_percent": 3.4}, "LAK": {"specific_resistance_fOhm_m2": 0.191, "conductance_per_fOhm_m2": 0.9427, "perfect_crystal's_ballistic_conductance_per_fOhm_m2": {"lower grain": 1.17, "upper grain": 1.13}, "percent_of_channels_reflected": {"lower grain": 19.3, "upper grain": 16.8}, "percent_that_must_reflect_for_want_of_a_channel_at_the_same_wavevector_of_this_cell": {"lower grain": 6.0, "upper grain": 3.0}, "change_in_the_resistance_on_every_other_k_point_percent": 3.5}}, "its_range_across_methods_as_percent_of_their_mean": 3.1, "resistivity_that_one_such_boundary_across_a_line_every_10_nm_would_add_uOhm_cm": {"r²SCAN": 1.86, "PBEsol": 1.86, "LAK": 1.91}, "resistance_over_that_of_a_wall_that_scatters_every_electron_at_random": {"r²SCAN": 0.21, "PBEsol": 0.21, "LAK": 0.22}, "another_form_of_this_boundary": {"about": "In r²SCAN, the next form, as the relaxation's mesh ranked them.", "energy_J_m2": 1.04, "specific_resistance_fOhm_m2": 0.259}, "the_boundary": {"about": "In r²SCAN, against the perfect crystal with as many atoms. An atom is disturbed if its dozen or so nearest neighbours lie, as a root mean square, over 0.25 Å from their places on either side.", "repeat's_area_A2": 63.3, "excess_volume_A3_per_A2": 0.26, "disturbed_atoms_per_nm2": 37.9, "thickness_of_their_layer_A": 4.9, "change_in_pairs_within_3.05_A_per_nm2": {"Cu–Cu": -15.8}, "shortest_distances_A": {"Cu–Cu": {"here": 2.3, "in_the_bulk": 2.53}}, "roomiest_hole's_distance_to_its_atoms_A": {"here": 1.96, "in_the_bulk": 1.79}}, "structure": {"repeat_in_the_plane_A": [[6.1932, 0.0, 0.0], [-2.0644, 10.2183, 0.0]], "lower_crystal": {"fills_the_heights_below_A": -0.632, "vectors_A": [[-2.0644, 1.4598, 0.0], [-2.0644, -2.9195, 0.0], [2.0644, 0.7299, 1.2642]], "atoms_A": [["Cu", 0.0, 6.569, 0.0]]}, "atoms_between_A": [["Cu", 0.01, 2.192, -0.021], ["Cu", 2.066, 9.49, -0.015], ["Cu", -0.007, 6.56, -0.008], ["Cu", 2.064, 5.109, 0.0], ["Cu", 4.136, 3.658, 0.008], ["Cu", 2.063, 0.728, 0.015], ["Cu", 4.118, 8.027, 0.021], ["Cu", -0.006, 8.751, 1.238], ["Cu", 2.08, 2.925, 1.248], ["Cu", 4.127, 5.838, 1.251], ["Cu", 4.134, 1.464, 1.263], ["Cu", 0.008, -0.01, 1.279], ["Cu", 2.056, 7.299, 1.28], ["Cu", 0.0, 4.379, 1.288], ["Cu", 0.014, 2.185, 2.476], ["Cu", 2.076, 9.489, 2.502], ["Cu", 2.057, 5.116, 2.504], ["Cu", -0.005, 6.555, 2.534], ["Cu", 2.069, 0.739, 2.553], ["Cu", 4.11, 8.015, 2.568], ["Cu", 4.153, 3.652, 2.57], ["Cu", -0.007, 8.76, 3.688], ["Cu", 4.126, 5.842, 3.753], ["Cu", 2.1, 2.945, 3.756], ["Cu", 4.148, 1.457, 3.775], ["Cu", 2.041, 7.307, 3.842], ["Cu", -2.04, 10.152, 3.864], ["Cu", -0.024, 4.393, 3.892], ["Cu", 0.039, 2.15, 4.88], ["Cu", 2.074, 5.1, 4.969], ["Cu", 2.008, 9.565, 4.981], ["Cu", -0.003, 6.63, 5.086], ["Cu", 2.101, 0.879, 5.144], ["Cu", 4.173, 3.454, 5.232], ["Cu", 3.932, 7.984, 5.273], ["Cu", -0.171, 8.912, 6.024], ["Cu", 4.179, 5.701, 6.138], ["Cu", 1.945, 3.105, 6.269], ["Cu", 6.032, 0.084, 6.435], ["Cu", 2.006, 6.725, 6.695], ["Cu", 0.138, 4.835, 6.834], ["Cu", 3.745, 1.291, 7.058], ["Cu", -0.313, 2.485, 7.128], ["Cu", 1.912, 9.043, 7.282], ["Cu", -0.234, 7.234, 7.646], ["Cu", 3.891, 3.753, 7.763], ["Cu", -0.215, 10.11, 8.061], ["Cu", 3.863, 6.184, 8.375], ["Cu", 3.978, 8.639, 8.454], ["Cu", 1.802, 2.303, 8.474], ["Cu", 1.812, 4.831, 8.636], ["Cu", 5.912, 0.884, 8.902], ["Cu", 1.827, 7.341, 9.125], ["Cu", -0.25, 3.501, 9.293], ["Cu", 1.821, 9.844, 9.52], ["Cu", -0.232, 5.918, 9.676], ["Cu", 3.89, 2.1, 9.738], ["Cu", -0.238, 8.442, 9.971], ["Cu", 3.869, 4.574, 10.202], ["Cu", 1.812, 0.74, 10.402], ["Cu", 3.893, 7.123, 10.593], ["Cu", 1.81, 3.261, 10.734], ["Cu", 3.888, 9.589, 10.897], ["Cu", 1.823, 5.744, 11.076], ["Cu", -0.26, 1.886, 11.242], ["Cu", 1.816, 8.254, 11.469], ["Cu", -0.253, 4.383, 11.652], ["Cu", 3.88, 0.543, 11.816], ["Cu", -0.241, 6.892, 11.997], ["Cu", 3.874, 3.022, 12.16], ["Cu", -0.25, 9.386, 12.356], ["Cu", 3.878, 5.532, 12.542], ["Cu", 1.806, 1.683, 12.719], ["Cu", 3.881, 8.039, 12.913], ["Cu", 1.813, 4.179, 13.078], ["Cu", 5.942, 0.321, 13.246], ["Cu", 1.816, 6.681, 13.439], ["Cu", -0.257, 2.816, 13.619], ["Cu", 1.813, 9.187, 13.808], ["Cu", -0.252, 5.326, 13.982], ["Cu", 3.875, 1.465, 14.16], ["Cu", -0.249, 7.824, 14.349], ["Cu", 3.874, 3.964, 14.519], ["Cu", 1.811, 0.113, 14.704], ["Cu", 3.877, 6.468, 14.891], ["Cu", 1.808, 2.61, 15.066]], "upper_crystal": {"fills_the_heights_above_A": 15.156, "vectors_A": [[6.1932, 0.0, 0.0], [-2.0644, 10.2183, 0.0], [-2.0644, -3.8579, 0.1806]], "atoms_A": [["Cu", 3.875, 8.972, 15.246]]}}, "run_times": ["r²SCAN relaxation of the bulk, in our DFT code (1 atoms): 6 s on 16 vCPUs (AMD EPYC).", "search for the boundary's low forms, on the learned potentials NEP89, PET-MAD-XS and PET-MAD, 3 runs: 1,899 to 1,987 s each on 32 vCPUs (AMD EPYC).", "r²SCAN relaxation of a form of the boundary, in our DFT code, 5 runs (165 to 173 atoms): 30 to 50 s each on one H100.", "r²SCAN single points of the grains' perfect crystals, in our DFT code (1 atoms): 35 s on 16 vCPUs (Intel Xeon).", "r²SCAN single point of the bicrystal, in our DFT code, 2 runs (165 atoms): 77 to 103 s each on one H100.", "r²SCAN single points of the grains' perfect crystals, in our DFT code (1 atoms): 19 s on one H100.", "PBEsol relaxation of the bulk, in our DFT code (1 atoms): 6 s on 16 vCPUs (AMD EPYC).", "PBEsol single point of the bicrystal, in our DFT code (165 atoms): 65 s on one H100.", "PBEsol single points of the grains' perfect crystals, in our DFT code (1 atoms): 15 s on one H100.", "RPBE relaxation of the bulk, in our DFT code (1 atoms): 6 s on 16 vCPUs (AMD EPYC).", "RPBE single point of the bicrystal, in our DFT code (165 atoms): 66 s on one H100.", "RPBE single points of the grains' perfect crystals, in our DFT code (1 atoms): 18 s on one H100.", "r²SCAN transmission in our DFT code, 2 runs (253 atoms): 111 to 123 s each on one H100.", "PBEsol transmission in our DFT code (253 atoms): 93 s on one H100.", "LAK transmission in our DFT code (253 atoms): 132 s on one H100."]}